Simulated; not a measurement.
{"formula": "LuGaTeO6", "space_group": "P312", "property": "electric field gradients and quadrupole couplings", "method": {"name": "r²SCAN", "program": "dft", "known_error": "In our tests on 74 crystals, 83 quadrupole couplings of various elements lay typically 10% from the measured ones, and within 25% four times in five, though small ones can be far off."}, "notes": ["The gradients are for atoms at rest. Vzz is the tensor's principal value of largest size. A coupling is the size of eQVzz/h, for the isotope's tabulated quadrupole moment Q (Stone, IAEA, INDC(NDS)-0833, 2021).", "Spin–orbit coupling is left out, which can move the gradients at and beside Lu and Te. In our tests it moved some heavy elements' by next to nothing, and Bi's in Bi₂Se₃ by over half.", "The remaining notes are on the crystal's structure and ground state.", "The gap in r²SCAN is typically 20 to 30% too narrow, by our tests."], "caution": "Some of these results are doubtful; see the notes after them.", "structure": {"cell": {"a": 5.082, "c": 4.784}, "sites": [["Lu", "1a", 0, 0, 0], ["Ga", "1d", "1/3", "2/3", 0.5], ["Te", "1f", "2/3", "1/3", 0.5], ["O", "6l", 0.3625, 0.0082, 0.2766]], "relaxed_in": "r²SCAN", "starting_structure": "a guess, made by putting other elements into another crystal's structure, and relaxing or resizing it with learned potentials"}, "values": {"sites": {"Lu": {"Vzz_1e21_V_per_m2": -6.54, "asymmetry": 0.0, "isotope": "175Lu", "quadrupole_coupling_size_MHz": 552, "highest_NQR_line_MHz": 118}, "Ga": {"Vzz_1e21_V_per_m2": 1.97, "asymmetry": 0.0, "Vzz_axis": "along c", "isotope": "69Ga", "quadrupole_coupling_size_MHz": 8.14, "highest_NQR_line_MHz": 4.07}, "Te": {"Vzz_1e21_V_per_m2": 2.27, "asymmetry": 0.0}, "O": {"Vzz_1e21_V_per_m2": 9.92, "asymmetry": 0.84, "isotope": "17O", "quadrupole_coupling_size_MHz": 6.14, "highest_NQR_line_MHz": 1.67}}}, "ground_state": {"method": "r²SCAN", "program": "dft", "energy_above_hull_meV_per_atom": 0, "magnetic_order": "none"}, "notes_on_the_results": {"notes": ["By Löwdin's projections, Ga's p orbital along the axis of Vzz holds 0.42 electrons, and the two across it 0.44 each on average. These counts move charge from anions to cations, so they compare only between sites with like neighbours, and to about 0.03 electron. In our tests an imbalance of under 0.2 electron followed the gradient poorly.", "Where the asymmetry is near 1, Vzz's sign and axis say little."]}, "run_times": {"this_property": ["r²SCAN single point with electric field gradients (9 atoms, 8×8×8 k-mesh): 24 s on 4 vCPUs (Intel Xeon).", "r²SCAN single point (9 atoms, 8×8×8 k-mesh): 24 s on 4 vCPUs (Intel Xeon).", "Together these used 3.2 vCPU-minutes."]}}